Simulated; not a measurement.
{"formula": "MgZrO3", "space_group": "Pnma", "property": "band gap", "method": {"name": "HSE06, without phonons or spin–orbit coupling, but for the values that name the coupling", "program": "dft", "known_error": "In our tests on crystals other than halides to which it gave 4 to 6 eV, HSE06 missed 14 measured band gaps by 0.4 eV on average, nearly always too narrow, and 28 edges of absorption by as much, either way."}, "caution": "The crystal's structure or ground state is in some doubt; see the notes after the results.", "structure": {"cell": {"a": 5.48, "b": 7.848, "c": 5.328}, "sites": [["Mg", "4c", 0.0369, 0.25, 0.4952], ["Zr", "4a", 0, 0, 0], ["O", "4c", 0.4136, 0.25, 0.3671], ["O", "8d", 0.1727, 0.5715, 0.3324]], "relaxed_in": "r²SCAN", "starting_structure": "a calculated one from the Open Quantum Materials Database"}, "values": {"band_gap_eV": 5.65, "gap_type": "direct", "valence_top_at": "Γ", "conduction_bottom_at": "Γ", "least_direct_gap_eV": 5.65, "band_gap_with_spin_orbit_eV": 5.65}, "ground_state": {"method": "r²SCAN", "program": "dft", "energy_above_hull_meV_per_atom": 131, "band_gap_eV": 4.56, "magnetic_order": "none"}, "notes_on_the_results": {"notes": ["Spin–orbit coupling doesn't change the gap in r²SCAN on this structure, and so is taken not to change HSE06's.", "The remaining notes are on the crystal's structure and ground state.", "Another structure of this formula, one from Alexandria in space group R3c, lies 84 meV per atom below the crystal."]}, "run_times": {"this_property": ["HSE06 single point with band energies (20 atoms, 24 k-points, bands at 5 k-points): 16 s on 16 vCPUs (AMD EPYC).", "r²SCAN+SOC single point with band energies (20 atoms, 36 k-points, with a search for the band edges over many further k-points): 12 s on 16 vCPUs (AMD EPYC).", "Together these used 7.5 vCPU-minutes.", "Of these, the runs added for a study of the band edges with spin–orbit coupling (methods run: r²SCAN+SOC) used 3.2 vCPU-minutes.", "A calculation may also rest on runs that weren't added for it."]}}